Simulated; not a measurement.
{"formula": "EuS", "space_group": "Fm-3m", "property": "the band gap in LAK, TASK, mTASK or HLE17, semilocal stand-ins for a hybrid", "method": {"name": "a meta-GGA made for gaps, starting from the crystal as relaxed in r²SCAN+rVV10", "program": "VASP 6.6.1", "settings": {"functional": "LAK"}, "run_in": "LAK", "in_general": "Each meta-GGA is self-consistent on the ground state's structure and magnetic order, without spin–orbit coupling. In our tests against measured gaps, mean errors for s–p semiconductors and wide-gap insulators were: TASK +0.1 and −0.5 eV, mTASK +0.4 and +0.5, LAK −0.2 and −2.4, HLE17 −0.3 and −1.7, and r²SCAN −0.6 and −2.5. All were low for oxides with empty d shells, and TASK averaged −0.7 in oxides and fluorides. VASP gives the levels, and our own scripts find the band edges. Any check in GPAW calls Libxc through a wrapper of our own for LAK and HLE17, and makes some of its PAW files afresh.", "caveats": ["In an insulator, potentials of this kind put the f levels of Eu too near the Fermi level. So a real gap that involves them usually comes out too small, and is often missing where the shell holds electrons.", "The ground state's runs didn't search the filling of the open d or f shell, so a state of lower energy, perhaps with a gap, may have been missed."]}, "notes": ["In an insulator, potentials of this kind put the f levels of Eu too near the Fermi level. So a real gap that involves them usually comes out too small, and is often missing where the shell holds electrons."], "structure": {"cell": {"a": 5.835}, "sites": [["Eu", "4a", 0, 0, 0], ["S", "4b", 0.5, 0.5, 0.5]], "relaxed_in": "r²SCAN+rVV10", "starting_structure": "a measured one from the Crystallography Open Database"}, "values": {"band_gap_in_LAK_in_eV": 0, "excess_of_the_least_direct_gap_over_the_band_gap_in_LAK_in_eV": null}, "notes_on_the_results": {"notes": ["Band gap in LAK, by VASP, on the structure and in the magnetic order that r²SCAN+rVV10 gave: none, as the valence and conduction bands overlap, by at least 0.17 eV. It keeps the ground state's symmetry and order of moments, so a gapped state with the orbitals or the charges ordered otherwise would be missed.", "Band gap in r²SCAN+rVV10 itself, by our DFT code in the ground state: none, as the valence and conduction bands overlap, by at least 0.23 eV.", "Moments within atomic spheres in LAK: Eu 6.80 μB (r²SCAN+rVV10 has 6.77)."]}, "run_times": {"this_calculation": ["VASP, LAK ground state and band-edge search, including its r²SCAN start (2 atoms, 432 k-points, spin-polarised): 1.8 min on 16 vCPUs (Intel Xeon)."]}}